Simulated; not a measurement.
{"formula": "Sr3Pt7Cu2", "space_group": "R-3m", "property": "orbital make-up of the electronic states", "method": {"name": "r²SCAN, with Löwdin's projections of the states", "program": "our DFT code", "known_error": "In our tests on 61 crystals, our DFT code and VASP agreed within 0.05 eV on a centre and 1 point on a share nine times in ten, but another choice of orbitals often changes a share by 10 to 60% of itself, and typically moves a centre by 0.1 eV, or by 0.3 for an early metal's d and 0.7 for a metal's p."}, "notes": ["Our DFT code projects the states on free atoms' orbitals, made orthogonal by Löwdin's method, and our own script averages over energy, so counts and shares are approximate.", "A shell's centre is the mean energy of the middle 80% of its filled states, over all its element's atoms, and its marks are the means around their 10% and 90% points. Its count includes its share of the bonds, so a formally empty shell has one too.", "Energies are from the Fermi level, and states are counted down to −12 eV. A shell may have gaps between its marks, so its centre is a mean and needn't be a level. Weight in a distant band can pull a mark far out, and the centre too.", "Densities of states are of both spins, and are converged to about 5%, except beside narrow peaks and in dips. Those at the Fermi level are averaged over about 0.1 eV, so beside a steep edge they take in its tail.", "The rest of the states lies in shells that aren't named, such as most elements' outer s, or in no orbital, as between the atoms. Most metals' empty p shells aren't projected on, so their neighbours' counts and shares take in part of that weight.", "The empty d shell of Sr is projected on for the shares, and not for the counts.", "The d shell of Sr is wide enough to take in part of the neighbours' states, so its weight at the Fermi level can be too high.", "These states are calculated without spin–orbit coupling, which would split Pt 5d."], "structure": {"cell": {"a": 5.479, "c": 25.862}, "sites": [["Sr", "3a", 0, 0, 0], ["Sr", "6c", 0, 0, 0.141], ["Pt", "3b", 0, 0, 0.5], ["Pt", "18h", 0.166, 0.834, 0.254], ["Cu", "6c", 0, 0, 0.333]], "relaxed_in": "r²SCAN", "starting_structure": "a calculated one from the Alexandria database"}, "values": {"filled_shells": {"Pt 5d": {"electrons_per_atom": 9.2, "centre_eV": -3.12, "lower_mark_eV": -5.1, "upper_mark_eV": -1.1}, "Cu 3d": {"electrons_per_atom": 9.8, "centre_eV": -2.57, "lower_mark_eV": -4.2, "upper_mark_eV": -1.3}}, "states_at_the_fermi_level_per_eV_per_atom": 0.49, "mean_states_per_eV_per_atom_in_ranges_from_the_fermi_level": {"−1.5 to 0 eV": 0.76, "−0.3 to 0 eV": 0.57, "0 to 0.3 eV": 0.42, "0 to 1.5 eV": 0.37}, "shares_at_the_fermi_level_percent": {"Pt 5d": 65, "Sr 4d": 8, "Cu 3d": 7, "the rest": 20}, "states_at_the_fermi_level_per_eV_per_atom_of_its_element": {"Sr 4d": 0.16, "Pt 5d": 0.54, "Cu 3d": 0.19}}, "ground_state": {"method": "r²SCAN", "program": "our DFT code", "energy_above_hull_meV_per_atom": 2, "magnetic_order": "none"}, "notes_on_the_results": {"notes": ["Within 1.5 eV of the Fermi level the density of states, per eV and atom and averaged over about 0.1 eV, is highest (1.40) at the lower end of that range. Within 1.5 eV of the Fermi level it is lowest (0.29) at +0.75 eV."]}, "run_times": {"this_property": ["Our DFT code, r²SCAN single point with density of states, 2 runs (12 atoms, 8×8×8 k-mesh, 14×14×14 k-mesh for the density of states): 46 to 52 s each on 16 vCPUs (AMD EPYC).", "Of these, the runs added for the analysis of the shells (methods run: r²SCAN) used 12 vCPU-minutes.", "Of these, the runs added for the analysis of the Fermi level (methods run: r²SCAN) used 14 vCPU-minutes.", "A calculation may also rest on runs that weren't added for it."]}}